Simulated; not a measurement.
{"formula": "ZnCO3", "space_group": "R-3c", "property": "point defect", "of": {"defect": "O vacancy"}, "method": {"name": "HSE06 supercell at one k-point, with the atoms held where r²SCAN left them after a search in PBEsol, and corrected for its size", "program": "VASP 6.6.1, with our DFT code for the band gap and the permittivities, and pydefect 0.10.1 for the correction", "known_error": "Seven anion vacancies' levels were 0.5 eV from measured ones on average."}, "notes": ["Charges from +2 to −2 were calculated, in a supercell of 110 atoms whose images lie 10.3 Å apart. There, at one mean-value k-point, away from Γ, VASP relaxed nine defect structures with PBEsol, and then, with r²SCAN, the best at each charge that the defect held. A relaxation stops, often at its first step in the second functional, once it is predicted to gain under 4 meV more in the first or 8 meV in the second, and that gain is counted. One that runs out of steps may have up to 50 meV left. The size correction (after Kumagai and Oba) uses a static permittivity of 8.9 to 10.1 by axis.", "The remaining notes are on the crystal's structure and ground state.", "The gap in r²SCAN is typically 20 to 30% too narrow, by our tests."], "caution": "Some of these results are doubtful; see the notes after them.", "values": {"host_band_gap_eV": 5.83, "stable_charges": [2, 1, 0, -1, -2], "transition_levels": [{"charges": "+2/+1", "above_valence_band_eV": 2.39, "below_conduction_band_eV": 3.44}, {"charges": "+1/0", "above_valence_band_eV": 2.46, "below_conduction_band_eV": 3.36}, {"charges": "0/-1", "above_valence_band_eV": 4.99, "below_conduction_band_eV": 0.84}, {"charges": "-1/-2", "above_valence_band_eV": 5.55, "below_conduction_band_eV": 0.28}]}, "structure": {"cell": {"a": 4.65, "c": 14.959}, "sites": [["Zn", "6b", 0, 0, 0], ["C", "6a", 0, 0, 0.25], ["O", "18e", 0.2763, 0, 0.25]], "relaxed_in": "r²SCAN", "starting_structure": "a measured one from the Crystallography Open Database"}, "ground_state": {"method": "r²SCAN", "program": "our DFT code", "energy_above_hull_meV_per_atom": 0, "magnetic_order": "none"}, "notes_on_the_results": {"notes": ["VASP then ran HSE06 on five of the defect's structures and on the perfect cell, with the atoms held. Those are the states that were stable in r²SCAN or might become so, and the hybrid hasn't tested any other charge. The valence-band top is the perfect cell's highest level, moved by r²SCAN's step from its k-point to the true top, and the gap of 5.8 eV is HSE06's by our DFT code.", "As the Fermi level rises through the gap, the defect's charge goes from +2 to +1, then 0, then −1, then −2. (+2/+1) lies 2.39 eV above the valence-band top and 3.44 eV below the conduction-band bottom. (+1/0) lies 2.46 eV above the valence-band top and 3.36 eV below the conduction-band bottom. (0/−1) lies 4.99 eV above the valence-band top and 0.84 eV below the conduction-band bottom. (−1/−2) lies 5.55 eV above the valence-band top and 0.28 eV below the conduction-band bottom.", "Counting from the valence-band top, the study from r²SCAN's energies, in the same gap, has (+2/+1) at 2.26 eV; (+1/0) at 2.46 eV; (0/−1) at 4.85 eV; (−1/−2) at 5.44 eV.", "At a charge of +2, its nearest C (at first 1.29 Å away) moves about 0.5 Å outwards. At a charge of +1, with one unpaired electron and 89% of the atoms' spin on one C and two O, its nearest C (at first 1.29 Å away) moves about 0.1 Å outwards. At a charge of 0, its nearest C (at first 1.29 Å away) moves about 0.2 Å inwards. At a charge of −1, with one unpaired electron and 48% of the atoms' spin on one C, its nearest C (at first 1.29 Å away) moves about 0.35 Å inwards. At a charge of −2, its nearest C (at first 1.29 Å away) moves about 0.45 Å inwards.", "That near the conduction-band bottom, and at so high a charge, (−1/−2) may not lie in the gap at all, given the error of the correction for the cell's size.", "The charge +1 is stable by only 0.03 eV, which is within this method's error, so it may not be stable at all. In the study in r²SCAN, the last electron at a charge of −2 is bound hardly more deeply, if at all, than one that traps itself in the perfect crystal, which gains 0.59 eV with its self-interaction avoided. So it may belong or pass to the host, and that charge may not be stable. HSE06 often makes so wide a gap too narrow, by a few tenths of an eV or, in the widest, by over 2 eV, so levels may lie further from one edge or both than is given, and one just inside the true gap may be missed.", "The remaining notes are on the crystal's structure and ground state.", "Learned potentials relaxed some other structures of this formula and put them higher, and DFT didn't calculate them, so one may still be lower."]}, "run_times": {"this_property": ["Our DFT code, r²SCAN single point (10 atoms, 100 k-points): 6 s on 4 vCPUs (AMD EPYC).", "Our DFT code, HSE06 single point with band energies (10 atoms, 4×4×4 k-mesh, bands at 2 k-points): 12 s on 16 vCPUs (AMD EPYC).", "Our DFT code, r²SCAN single point with band energies (10 atoms, 200 k-points, bands at 4 k-points): 6 s on 4 vCPUs (AMD EPYC).", "Our DFT code, r²SCAN DFPT Γ-point phonons, permittivity and Born charges with their ground state (10 atoms, 100 k-points, further k-points of its own for the field's response): 12 s on 16 vCPUs (AMD EPYC).", "pydefect, finite-size charge corrections, 16 runs: 2 s each on 4 vCPUs, summing to 32 s.", "Its runs, timed or not, include those on the perfect crystal, and the semilocal search for the defect's structures."]}}